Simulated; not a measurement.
{"formula": "Ca3Al2N4", "space_group": "C2/c", "property": "point defect", "of": {"defect": "Al on N's site", "site": ["N", "8f", 0.1221, 0.319, 0.0194]}, "method": {"name": "DD-RSH-CAM supercell at one k-point, with the atoms held where r²SCAN left them after a search in PBEsol, and corrected for its size", "program": "VASP 6.6.1, with our DFT code for the band gap and the permittivities, and pydefect 0.10.1 for the correction", "known_error": "This sort of defect wasn't checked systematically, but donors' levels deeper than 0.1 eV were 0.4 eV from measured ones on average, and anion vacancies' 0.2 eV."}, "notes": ["The remaining notes are on the crystal's structure and ground state.", "The gap in r²SCAN is typically 20 to 30% too narrow, by our tests."], "caution": "Some of these results are doubtful; see the notes after them.", "structure": {"cell": {"a": 10.553, "b": 8.23, "c": 5.495, "beta": 92.14}, "sites": [["Ca", "4e", 0, 0.1014, 0.25], ["Ca", "8f", 0.1157, 0.362, 0.546], ["Al", "8f", 0.2047, 0.1187, 0.912], ["N", "8f", 0.1221, 0.319, 0.0194], ["N", "8f", 0.1632, 0.0734, 0.5817]], "relaxed_in": "r²SCAN", "starting_structure": "a measured one from the Crystallography Open Database"}, "values": {"host_band_gap_eV": 4.49, "stable_charges": null, "transition_levels": [{"charges": "+4/+1", "above_valence_band_eV": null, "below_conduction_band_eV": null}, {"charges": "+1/0", "above_valence_band_eV": 2.17, "below_conduction_band_eV": 2.32}, {"charges": "0/-1", "above_valence_band_eV": 2.88, "below_conduction_band_eV": 1.61}, {"charges": "-1/-2", "above_valence_band_eV": 3.56, "below_conduction_band_eV": 0.93}]}, "ground_state": {"method": "r²SCAN", "program": "our DFT code", "energy_above_hull_meV_per_atom": 0, "magnetic_order": "none"}, "notes_on_the_results": {"notes": ["Charges from +4 to −2 were calculated, in a supercell of 72 atoms whose images lie 9.9 Å apart. There, at one mean-value k-point, away from Γ, VASP relaxed 22 defect structures with PBEsol, and then, with r²SCAN, the best at each charge that the defect held. A relaxation stops, often at its first step in the second functional, once it is predicted to gain under 4 meV more in the first or 8 meV in the second, and that gain is counted. One that runs out of steps may have up to 50 meV left. The size correction (after Kumagai and Oba) uses a static permittivity of 15 to 20 by axis. Of two sites it is on the one that is lowest at a charge of −2, by 2.07 eV in PBEsol. Its other charges were started only there, and on another site its levels may differ.", "VASP then ran DD-RSH-CAM on eight of the defect's structures and on the perfect cell, with the atoms held. Those are the states that were stable in r²SCAN or might become so, and the hybrid hasn't tested any other charge. The valence-band top is the perfect cell's highest level, moved by r²SCAN's step from its k-point to the true top, and the gap of 4.5 eV is DD-RSH-CAM's by our DFT code. DD-RSH-CAM's share of exact exchange falls from 100% at short range to 20% at long range, which is the inverse of the crystal's electronic permittivity, and is half way between at 0.3 Å.", "The study in r²SCAN has these doubts. The closed shell at a charge of +2 came out unstable beside a stable open one, from whose structure it wasn't started. So a lower form or spin of it may have been missed, and its energy and levels aren't settled. That charge may be the lowest in mid-gap, so the energy there isn't settled. A separate search, for the crystal's doping limits, found this defect lower, with a formation energy at the valence-band top of −1.31 eV at a charge of +6, −1.33 eV at +5, −1.02 eV at +4 and 0.82 eV at +3, though perhaps on another site. So a stable charge or a level may be missing or wrong here. The hybrid ran only on its structures, so a level beside a charge of +2 isn't settled here either.", "As the Fermi level rises through the gap, the defect's charge seems to go from +4 to +1, then 0, then −1, then −2. (+4/+1) isn't settled, and came out 2.17 eV above the valence-band top and 2.33 eV below the conduction-band bottom. It takes more than one electron at once (negative U), and there the charge +3 lies 0.48 eV higher and +2 lies 0.21 eV higher. (+1/0) lies 2.17 eV above the valence-band top and 2.32 eV below the conduction-band bottom. (0/−1) lies 2.88 eV above the valence-band top and 1.61 eV below the conduction-band bottom. (−1/−2) lies 3.56 eV above the valence-band top and 0.93 eV below the conduction-band bottom.", "Counting from the valence-band top, the study from r²SCAN's energies, in HSE06's gap of 3.7 eV, has (+4/+1) at 1.74 eV; (+1/0) at 1.78 eV; (0/−1) at 2.50 eV; (−1/−2) at 3.17 eV. That puts (+4/+1) 2.01 eV, (+1/0) 1.97 eV, (0/−1) 1.25 eV and (−1/−2) 0.58 eV below HSE06's conduction-band bottom. Not all of that study's levels are settled.", "At a charge of −2, it has 2 Al at 2.36 to 2.41 Å and 5 Ca at 2.61 to 2.90 Å, where N had 2 Al at 1.92 to 1.97 Å and 5 Ca at 2.55 to 2.92 Å, and lies 0.4 Å off the site. At a charge of −1, with one unpaired electron and 36% of the atoms' spin on one Al, it has 2 Al at 2.40 to 2.45 Å and 5 Ca at 2.61 to 2.93 Å, where N had 2 Al at 1.92 to 1.97 Å and 5 Ca at 2.55 to 2.92 Å, and lies 0.5 Å off the site. At a charge of 0, with two unpaired electrons and 36% of the atoms' spin on one Al, it has 2 Al at 2.44 to 2.48 Å and 5 Ca at 2.64 to 3.00 Å, where N had 2 Al at 1.92 to 1.97 Å and 5 Ca at 2.55 to 2.92 Å, and lies 0.4 Å off the site. At a charge of +1, with one unpaired electron and 35% of the atoms' spin on one Al, it has 1 N at 2.17 Å, 2 Al at 2.34 to 2.53 Å and 2 Ca at 2.55 to 2.73 Å, where N had 2 Al at 1.92 to 1.97 Å and 4 Ca at 2.55 to 2.63 Å (of which 2 Ca are now 2.85 to 3.08 Å away), and lies 0.6 Å off the site. At a charge of +4, it has 3 N at 1.87 to 1.97 Å and 1 Ca at 2.58 Å, where N had 2 Al at 1.92 to 1.97 Å and 4 Ca at 2.55 to 2.63 Å (of which 3 Ca are now 4.05 to 4.35 Å away and 2 Al are now 2.42 to 2.46 Å away), and lies 1.9 Å off the site, and one Al atom has moved 1.2 Å away from the defect's site.", "No charge more positive than +4 was calculated, though it may reach one, so a level may be missing. Each charge's spin was chosen in PBEsol, at a k-point that splits degenerate levels, so a higher one may be the true one. Only the nearest neighbours are listed, so longer bonds may be left out.", "Another form of this crystal is 5 meV per atom lower, so this one may be unstable to a distortion that this supercell can't hold."]}, "run_times": {"this_property": ["Our DFT code, r²SCAN DFPT permittivity and Born charges with their ground state (18 atoms, 72 k-points, further k-points of its own for the field's response): 42 s on 4 vCPUs (Intel Xeon 6975P-C).", "Our DFT code, RPA@r²SCAN dielectric matrix at one q-point with its ground state (18 atoms, 2 k-points, 995 empty bands, 150 eV screening cutoff): 17 s on 16 vCPUs (AMD EPYC).", "Our DFT code, DD-RSH-CAM single point (18 atoms, 50 k-points): 84 s on 16 vCPUs (AMD EPYC).", "Our DFT code, DD-RSH-CAM's screened stand-in single point with band energies (18 atoms, 50 k-points, bands at 2 k-points): 2.0 min on 16 vCPUs (AMD EPYC).", "Our DFT code, r²SCAN single point (18 atoms, 48 k-points): 7 s on 4 vCPUs (AMD EPYC).", "Our DFT code, HSE06 single point with band energies (18 atoms, 50 k-points, bands at 2 k-points): 86 s on 16 vCPUs (AMD EPYC).", "Our DFT code, r²SCAN single point with band energies (18 atoms, 90 k-points, bands at 4 k-points): 13 s on 4 vCPUs (AMD EPYC).", "Our DFT code, r²SCAN DFPT Γ-point phonons, permittivity and Born charges with their ground state (18 atoms, 72 k-points, further k-points of its own for the field's response): 33 s on 16 vCPUs (AMD EPYC).", "pydefect, finite-size charge corrections, 37 runs: 2 to 7 s each on 4 vCPUs, summing to 94 s.", "Its runs, timed or not, include those on the perfect crystal, and the semilocal search for the defect's structures."]}}